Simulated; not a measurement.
{"formula": "Sn5As4S", "space_group": "I4/mmm", "property": "optical response and colour of a metal", "method": {"name": "r²SCAN", "program": "dft", "known_error": "In our tests on 21 metals, its reflectance near 633 nm missed the measured one by 4 percentage points in the median, but by 19 to 28 in copper, TiN and AuAl₂, and in an earlier test by 38 in VN."}, "notes": ["The spectrum is that of independent particles, without local fields or spin–orbit coupling. The free electrons' damping isn't calculated, but taken as 0.1 eV. The transitions between bands are smeared by 0.1 eV, and their lifetimes, which would smooth peaks and dips, are left out.", "A reflectance is a flat surface's at normal incidence, and the colour is that of its mirror reflection in daylight. They and ε are means over polarisations. The film is free-standing and has that mean ε, and the sunlight is AM1.5G. The sphere is far smaller than the wavelength, and a value for a range is a mean over photon energy.", "The lowest plasmon is taken as the first energy at which ε₁ rises through zero with an ε₂ under 2, or under 5 if that zero is sharp. The strongest peak of energy loss can lie far higher. Over 8 eV ε₁ often grazes zero, so the plasmon can be many eV wide, and another zero could have counted. Its energy hasn't been tested against measurement."], "structure": {"cell": {"a": 4.062, "c": 28.93}, "sites": [["Sn", "2a", 0, 0, 0], ["Sn", "4e", 0, 0, 0.1998], ["Sn", "4e", 0, 0, 0.3989], ["As", "4e", 0, 0, 0.0996], ["As", "4e", 0, 0, 0.2999], ["S", "2b", 0, 0, 0.5]], "relaxed_in": "r²SCAN", "starting_structure": "a calculated one from the Alexandria database"}, "values": {"unscreened_plasma_energy_of_free_electrons_eV": 6.73, "least_unscreened_plasma_energy_over_polarisations_eV": 6.12, "polarisation_of_plasmon_and_onset": "across c", "lowest_plasmon_eV": 16.07, "interband_onset_eV": null, "reflectance_percent": {"450 nm": 71, "550 nm": 71, "633 nm": 66, "650 nm": 64}, "permittivity_at_633_nm": {"ε1": -3.2, "ε2": 43}, "interband_ε2": {"0.5 eV": 111, "0.75 eV": 47, "1 eV": 19, "1.25 eV": 19, "1.5 eV": 20, "2 eV": 43, "3 eV": 15, "5 eV": 3.2}, "plasmonic_quality_−ε1/ε2_at_633_nm": 0.08, "colour_CIELAB": {"L*": 87, "a*": -2, "b*": -1, "C*": 2}, "sunlight_absorbed_by_an_opaque_piece_percent": 29, "daylight_through_a_10_nm_film_percent": 11, "width_of_hyperbolic_range_eV": 0.0, "absorption_of_a_small_sphere_in_water_um2_per_um3": {"400 to 700 nm": 8.8, "700 to 1350 nm": 4.6}, "mean_interband_ε2_from_800_to_2500_nm": 37}, "ground_state": {"method": "r²SCAN", "program": "dft", "energy_above_hull_meV_per_atom": 52, "magnetic_order": "none"}, "notes_on_the_results": {"notes": ["The free electrons' plasma energy is 6.73 eV (7.0 across c and 6.1 along c). The plasmon is given for light polarised across c, where the crystal conducts best. That polarisation's ε₁ first rises through zero at 1.45 eV, but with an ε₂ of 20 that is too damped to count as a plasmon. The lowest zero that is sharp, or has little loss, is the plasmon at 16.07 eV.", "Up to 8 eV, the mean ε₂ of the transitions between bands has local peaks of 118 at 0.4 eV, 43 at 2.0 eV and 4.7 at 7.0 eV. For light polarised across c, the ε₂ of the transitions between bands is already over 1 at 0.3 eV, the lowest energy that is looked at, so no onset is given. A clear window, in which it stays under 1 just above the plasmon, is looked for only where the plasmon lies under 5 eV.", "At 633 nm, depending on the polarisation, it reflects 68% across c and 62% along c, a contrast of 6 points.", "Between 0.5 and 5 eV, a small sphere of it in water absorbs with its most prominent peak at 1.44 eV, where its cross-section for each volume is 6.8 μm² per μm³ and ε is −0.47 + 20i for the polarisation that absorbs most. By 5 eV that cross-section has risen further, to 151. The sphere's plasmon needs ε₁ near −3.5 and a small ε₂.", "From 1.45 eV to 1.82 eV, ε₁ is negative for one polarisation and positive for another, and that is the widest of several such stretches. But to count as hyperbolic it has to be larger in size than ε₂ in both, and no such range is 0.05 eV wide. Within that stretch it comes nearest at 1.59 eV, where ε is 8.8 + 26i across c and −7.5 + 21i along c."]}, "run_times": {"this_property": ["r²SCAN single point with independent-particle optics (10 atoms, 256 k-points, 128-point k-mesh for the optics, 137 bands, k·p interpolation between the k-points): 99 s on 4 vCPUs (AMD EPYC)."]}}